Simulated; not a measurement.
{"material": "amorphous Sb₃₃Sn₁₅Se₅₂", "nominal_atomic_percent": {"Sb": 33.0, "Se": 52.0, "Sn": 15.0}, "how_its_cells_were_made": "A learned potential (a NEP) cooled 6 melts of about 100 atoms (starting temperature 1200 K) at 0.7 to 2.1 K/ps, under 0.3 GPa, and another, PET-MAD, annealed them. VASP, in r²SCAN+rVV10 without spin, then relaxed each glass's atoms and volume at 0 K. The melts were cooled under a load, which was chosen to bring six trial glasses near their measured densities. So fast a quench leaves more disorder than a real glass has, and the composition may really crystallise or unmix.", "remarks": ["Some of these results are doubtful; see the notes after them."], "cell": "Number 1 of 5. One cell's values scatter about the glass's.", "atoms_in_the_cell": {"Sb": 34, "Se": 53, "Sn": 15}, "structure": {"method": "A learned potential's quench, last relaxed in r²SCAN+rVV10 by our DFT code.", "cubic_cell_side_angstrom": 14.504, "positions_angstrom": {"Sb": [[5.74, 8.71, 2.04], [10.78, 5.53, 0.53], [9.29, 13.53, 4.11], [10.93, 14.23, 8.42], [5.14, 5.98, 9.85], [6.41, 10.43, 5.21], [10.73, 2.86, 11.66], [6.24, 14.35, 6.63], [2.42, 14.0, 3.07], [4.63, 3.88, 6.54], [12.48, 10.4, 5.45], [4.85, 7.23, 7.19], [7.12, 5.09, 2.16], [1.34, 5.71, 11.86], [8.42, 5.89, 7.12], [8.29, 12.24, 6.46], [0.87, 7.11, 5.34], [8.57, 6.65, 10.87], [9.54, 12.9, 14.33], [10.7, 13.29, 11.68], [12.3, 6.96, 8.11], [14.46, 2.17, 10.17], [3.08, 2.53, 13.89], [1.39, 13.22, 13.99], [5.87, 0.31, 1.17], [14.43, 12.25, 9.84], [1.3, 3.58, 3.4], [3.27, 13.84, 10.68], [8.1, 1.77, 7.88], [2.56, 4.6, 9.44], [0.89, 7.34, 1.33], [12.68, 3.23, 0.92], [6.95, 12.99, 12.12], [10.79, 6.75, 5.63]], "Se": [[8.14, 8.28, 8.8], [11.04, 11.68, 3.18], [13.94, 5.04, 7.56], [10.06, 10.35, 14.33], [13.92, 11.68, 0.27], [11.45, 2.13, 2.91], [1.59, 4.67, 0.85], [14.46, 1.95, 5.59], [9.61, 4.83, 2.74], [4.15, 8.08, 11.09], [5.55, 12.92, 9.79], [2.81, 2.38, 10.88], [8.82, 3.36, 5.91], [0.67, 12.26, 4.26], [9.67, 4.9, 9.2], [13.68, 5.1, 3.49], [2.65, 8.85, 4.37], [13.36, 7.59, 14.33], [2.19, 13.53, 8.29], [4.64, 4.52, 13.23], [7.82, 1.93, 0.73], [10.7, 7.85, 11.72], [3.61, 1.63, 5.79], [8.9, 11.65, 10.62], [10.81, 0.35, 5.75], [11.93, 2.04, 8.82], [4.51, 12.14, 4.81], [2.3, 7.1, 7.72], [6.0, 3.04, 8.7], [13.83, 9.0, 7.33], [4.92, 0.54, 13.17], [10.09, 9.29, 5.82], [5.92, 11.05, 13.36], [0.15, 7.68, 10.62], [0.59, 0.74, 1.72], [3.17, 12.32, 1.22], [7.33, 10.8, 2.63], [4.13, 2.1, 1.9], [4.85, 9.79, 7.76], [2.82, 5.39, 4.5], [6.68, 0.79, 4.19], [2.8, 8.06, 14.24], [7.05, 7.52, 0.17], [6.76, 7.09, 3.85], [2.42, 11.63, 12.01], [11.5, 1.53, 13.76], [13.19, 8.82, 3.55], [14.09, 14.37, 11.4], [8.93, 0.97, 11.29], [12.59, 10.96, 11.44], [9.16, 4.58, 13.19], [13.88, 4.01, 12.07], [13.01, 12.86, 7.76]], "Sn": [[10.81, 9.61, 9.72], [2.17, 9.25, 9.46], [4.05, 5.92, 0.94], [6.14, 9.84, 10.18], [13.19, 0.24, 3.8], [1.77, 1.7, 7.69], [0.88, 10.2, 2.53], [6.61, 3.38, 4.48], [6.98, 2.63, 12.8], [8.02, 9.36, 12.87], [12.07, 13.48, 1.23], [0.15, 9.46, 12.81], [12.43, 3.77, 5.6], [9.69, 9.36, 2.51], [2.44, 10.94, 6.12]]}}, "density": {"method": "The volume that VASP's r²SCAN+rVV10 gave after the learned potential's quench.", "known_error": "It was about 4% under the measured density in 32 chalcogenide glasses and films.", "g_per_cm3": 5.5}, "thermal_conductivity": {"method": "Calculated by the harmonic theory of Allen and Feldman, in r²SCAN+rVV10 without spin, by our plane-wave PAW DFT code. That relaxed the cell's atoms again at its volume, to 0.003 eV/Å, and found its force constants by perturbation theory, at 300 eV and Γ. They were interpolated to 4×4×4 wavevectors, with the long-ranged forces of the Born charges. A mode's diffusivity sums its couplings to the others by the heat flux, and we gave that sum's delta function a Gaussian's standard deviation of 0.31 meV, which is four spacings of the lower half of the modes. The modes have Bose–Einstein statistics, and the structure is frozen at every temperature. Anharmonicity, the long free paths of sound waves, any electrons' heat and a film's interfaces are left out.", "known_error": "It usually reads low, and it failed its check on changes. For about 35 chalcogenide glasses and films at room temperature, it gave a median of about 0.75 of the measured value, and 0.6 to 1.15 for eight in ten. Most bulk selenides read about 0.7, as did Ge₂Sb₂Te₅, the best-measured film, while one laboratory's films and two Te-rich glasses mostly read high. It followed the changes among bulk Ge–Ga–Se glasses, but among like tellurides it did worse than assuming none. Other temperatures are unchecked, and many such glasses soften or crystallise below 600 K.", "at_300_k_w_per_m_k": 0.195, "along_x_y_and_z_at_300_k_w_per_m_k": [0.191, 0.209, 0.186], "by_temperature_w_per_m_k": {"100 K": 0.175, "150 K": 0.187, "200 K": 0.192, "250 K": 0.194, "300 K": 0.195, "400 K": 0.197, "500 K": 0.197, "600 K": 0.198}}, "dielectric_response": {"method": "Perturbation theory in r²SCAN+rVV10 by our DFT code, on one shifted k-point, with the ions' part from the harmonic modes at Γ. One soft mode can dominate that part in a cell.", "known_error": "These weren't checked against measurements, and defect levels in a quenched cell's gap can inflate them. In 99 chalcogenide cells the electronic constant was a median 6% above that of a method in VASP, and the static one 9%. In this cell, the program warned that the k-points may be too few for this response.", "electronic_dielectric_constant": 14.4, "static_dielectric_constant": 43.4, "mean_born_charges_e": {"Sb": 2.74, "Se": -2.66, "Sn": 3.18}}, "notes_on_the_results": {"remarks": ["1 of the 6 melts showed Bragg peaks at first, and ended amorphous only when cooled again, faster.", "1 of the 6 melts ended with crystallites or stacked layers, and is left out."]}, "run_times": ["r²SCAN+rVV10 relaxation, perturbation theory with a field and Allen–Feldman sums in our DFT code (102 atoms): 1,221 s on 16 vCPUs (AMD EPYC)."]}